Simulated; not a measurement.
{"formula": "Pb5Zr3Ti2O15", "space_group": "R3m", "property": "band gap under pressure", "method": {"name": "r²SCAN, from cells of slightly less and more volume with the shape and atoms relaxed, at 0 K", "program": "dft", "known_error": "In our tests of r²SCAN on nine mostly stiff crystals without moments, the gap's dE/d ln V was on average 1.0 eV from the measured one and its dE/dP 7 meV per GPa, though a soft crystal's error per GPa can be many times that."}, "notes": ["The slopes leave out spin–orbit coupling, which can change them.", "The remaining notes are on the crystal's structure and ground state.", "In a wide-gap oxide of Ti, V, Nb, Ta, Mo or W, the gap in r²SCAN is typically 0 to 15% below the measured edge of absorption, by our tests.", "With spin–orbit coupling a gap in r²SCAN is usually too narrow, so it needn't be nearer the real one than the gap without."], "caution": "Some of these results are doubtful; see the notes after them.", "structure": {"cell": {"a": 5.77, "c": 35.955}, "sites": [["Pb", "3a", 0, 0, 0], ["Pb", "3a", 0, 0, 0.1932], ["Pb", "3a", 0, 0, 0.3977], ["Pb", "3a", 0, 0, 0.5971], ["Pb", "3a", 0, 0, 0.7919], ["Zr", "3a", 0, 0, 0.2868], ["Zr", "3a", 0, 0, 0.6895], ["Zr", "3a", 0, 0, 0.8849], ["Ti", "3a", 0, 0, 0.0899], ["Ti", "3a", 0, 0, 0.487], ["O", "9b", 0.1657, 0.8343, 0.511], ["O", "9b", 0.1689, 0.8311, 0.1141], ["O", "9b", 0.1742, 0.8258, 0.9124], ["O", "9b", 0.1749, 0.8251, 0.315], ["O", "9b", 0.177, 0.823, 0.7174]], "relaxed_in": "r²SCAN", "starting_structure": "a calculated one from the Materials Project"}, "values": {"gap_slope_with_pressure_meV_per_GPa": -7.4, "gap_slope_with_log_volume_eV": 0.93, "least_direct_gap_slope_with_log_volume_eV": 0.8, "hydrostatic_bulk_modulus_GPa": 125}, "ground_state": {"method": "r²SCAN", "program": "dft", "energy_above_hull_meV_per_atom": 38, "band_gap_eV": 3.08, "band_gap_with_spin_orbit_eV": 2.96, "magnetic_order": "none"}, "notes_on_the_results": {"notes": ["With 2% less and more volume (steps of 0.02 in ln V), and the shape and atoms relaxed, the pressure changes by +2.67 and −2.33 GPa, which is a bulk modulus of 125 GPa. Each 1% of volume changes a by 0.28% and c by 0.44%.", "The r²SCAN gap changes by −22 meV when squeezed and by +15 meV when stretched, so dE/d ln V is 0.93 eV and dE/dP is −7.4 meV per GPa.", "The least direct gap changes by −17 meV when squeezed and by +15 meV when stretched, so its dE/d ln V is 0.80 eV and its dE/dP is −6.4 meV per GPa.", "Its elastic constants didn't settle whether the structure is mechanically stable, and these results are for it with its symmetry kept.", "A slope of under 1 eV in the volume is within the method's error, so even its sign is unsure.", "The remaining notes are on the crystal's structure and ground state.", "Another structure of this formula, one from the Materials Project in space group Cm, lies 7 meV per atom below the crystal."]}, "run_times": {"this_property": ["r²SCAN relaxation in a fixed cell, 5 runs (25 atoms, 196 k-points): from 36 s (4 steps) to 60 s (7 steps) on 16 vCPUs (AMD EPYC), summing to 4.0 min.", "r²SCAN single point with band energies, 3 runs (25 atoms, 32 k-points, bands at 18 k-points): 28 to 32 s each on 4 vCPUs (AMD EPYC), summing to 89 s.", "Together these used 70 vCPU-minutes."]}}